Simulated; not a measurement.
{"formula": "AgVS2", "space_group": "P-6m2", "property": "band gap", "method": {"name": "HSE06, without phonons or spin–orbit coupling", "program": "dft", "known_error": "In our tests on 44 magnetic insulators of 3d metals, HSE06 missed the measured gap, mostly an edge of absorption, by 0.7 eV on average, and was usually too wide."}, "notes": ["Whether the gap is direct is judged in the zone of the magnetic cell, which is twice as large as the crystal's primitive cell and folds its bands.", "HSE06 can open a false gap in a magnetic chalcogenide, pnictide or intermetallic compound of V, Cr, Fe, Co or Ni that is really a metal, or make a real gap far too wide: in one of our tests three times the measured one.", "The remaining notes are on the crystal's structure and ground state.", "A non-collinear magnetic order, of which none was calculated, may be lower.", "r²SCAN can choose the wrong magnetic order, or give one to a crystal that really has none."], "caution": "The crystal's structure or ground state is in some doubt; see the notes after the results.", "values": {"band_gap_eV": 0.42, "gap_type": "indirect", "least_direct_gap_eV": 0.58}, "structure": {"cell": {"a": 3.246, "c": 7.658}, "sites": [["Ag", "1a", 0, 0, 0], ["V", "1d", "1/3", "2/3", 0.5], ["S", "2g", 0, 0, 0.3129]], "relaxed_in": "r²SCAN", "starting_structure": "a calculated one from the Alexandria database"}, "ground_state": {"method": "r²SCAN", "program": "dft", "energy_above_hull_meV_per_atom": 6, "band_gap_eV": 0.18, "magnetic_order": "antiferromagnetic"}, "notes_on_the_results": {"notes": ["The remaining notes are on the crystal's structure and ground state.", "In its magnetic order, a distortion strains the crystal by up to 0.4% and shifts atoms by up to 0.02 Å, which is averaged out in the structure that is given.", "Calculated moments can open a gap as narrow as this crystal's in one that is really a metal, as r²SCAN's do in TaSe₂, though a real gap may also be wider."]}, "run_times": {"this_property": ["HSE06 single point with band energies, 5 runs (8 atoms, 64 k-points, spin-polarised): from 51 s (bands at 6 k-points) to 66 s (bands at 8 k-points) on 16 vCPUs (AMD EPYC), summing to 5.0 min.", "PBEsol+U single point, 5 runs (8 atoms, 25 k-points, spin-polarised): 11 to 27 s each on 4 vCPUs (AMD EPYC), summing to 83 s.", "PBEsol+U search for the lowest filling of the orbitals (8 atoms, 25 k-points, spin-polarised, light settings): 68 s on 4 vCPUs (AMD EPYC).", "PBEsol+U single point (8 atoms, 25 k-points, spin-polarised): 7 s on 4 vCPUs (AMD EPYC).", "Together these used 90 vCPU-minutes."]}}